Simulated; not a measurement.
{"formula": "Ba3AgSb2O9", "space_group": "P-3m1", "property": "magnetic ground state among collinear orders", "method": {"name": "r²SCAN", "program": "dft", "known_error": "On oxides and halides that come out as metals without a U in our tests, it told rightly whether a magnet has a net moment or is an antiferromagnet in 25 of 44, and gave moments to 32 of 38 that have no magnetic order. Its competing phases and elements may have used one too. Put on one zero, their energies agreed within 0.13 meV per atom in nine of ten, but about one magnetic run in fifty ended in another state."}, "notes": ["The moments are spins alone, and a site's is that within a sphere whose radius is about 0.4 of its atom's shortest bond.", "A label such as O2 counts that element's sites, in the structure's order.", "The values with spin–orbit coupling rest on a further run, with no atom moved and the spins started along c. All the others leave it out.", "Without a U, r²SCAN can turn an insulating oxide or halide with moments into a metal.", "r²SCAN can give a metal moments that are too large, or that the real one lacks, and can choose the wrong order."], "caution": "Some of these results are doubtful; see the notes after them.", "values": {"magnetic_order": "antiferromagnetic", "kind_of_order_is_decided_in_this_method": false, "net_moment_μB_per_formula_unit": 0.0, "site_moments_μB": {"Ag": [0.45, -0.45], "O2": [0.08, -0.08]}, "with_spin_orbit": {"sizes_of_spin_moments_μB": {"Ag": 0.45}}, "without_it_on_the_same_k_points": {"sizes_of_spin_moments_μB": {"Ag": 0.45}}, "list_of_orders": [{"order": "the ground state's order (spins opposed in none of the Ag–Ag pairs at 5.86 Å and all at 7.26 Å)", "energy_meV_per_magnetic_atom": -4.0}, {"order": "parallel spins", "energy_meV_per_magnetic_atom": 0}, {"order": "spins opposed in 1/3 of the Ag–Ag pairs at 5.86 Å and none at 7.26 Å", "energy_meV_per_magnetic_atom": 27}, {"order": "spins opposed in 2/3 of the Ag–Ag pairs at 5.86 Å and none at 7.26 Å (0.3 μB on Ag)", "energy_meV_per_magnetic_atom": 54}]}, "structure": {"cell": {"a": 5.859, "c": 7.264}, "sites": [["Ag", "1a", 0, 0, 0], ["Ba", "1b", 0, 0, 0.5], ["Ba", "2d", "1/3", "2/3", 0.1516], ["Sb", "2d", "1/3", "2/3", 0.6636], ["O", "3f", 0.5, 0, 0.5], ["O", "6i", 0.175, 0.825, 0.8147]], "relaxed_in": "r²SCAN", "starting_structure": "a calculated one from the Alexandria database"}, "ground_state": {"method": "r²SCAN", "program": "dft", "energy_above_hull_meV_per_atom": 24}, "notes_on_the_results": {"notes": ["By their coarse meshes of k-points, the list's energies can be several meV off.", "The magnetic order is undecided, since the lowest states are too close to rank with confidence. One of them has a net moment of 1.0 μB per formula unit, and the values are for another. Spins are parallel out to 5.86 Å, and opposed in all of the Ag–Ag pairs at 7.26 Å and in all at 9.33 Å. The spins form alternating (001) layers, 7.3 Å apart.", "This is the lowest state found from six collinear starts. The list's distances and energies, per Ag, are from rougher runs with fewer k-points, on the structure relaxed from parallel spins. With the full k-points, and relaxed only where that promised a gain, this state lies 0.7 meV per Ag below parallel spins. Relaxing this order promised next to no gain, so its structure is the one to which the parallel start relaxed. The list leaves out further states, from +59 up.", "The Ag ions lie on a symmetry axis and, by a rough count from the net moment, may have their d level partly filled, and no run started from a Jahn–Teller distortion that alternates from ion to ion. So r²SCAN could have missed a gap that needs such a distortion, or an order of the orbitals or charges."]}}